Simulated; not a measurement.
{"formula": "Ca2YMn3O9", "space_group": "Pnma", "property": "magnetic ground state among collinear orders", "method": {"name": "r²SCAN+U (U = 1.7 eV on Mn)", "program": "dft", "known_error": "On oxides and halides with a U in our tests, it told rightly whether a magnet has a net moment or is an antiferromagnet in 158 of 184, missed measured ordered moments by 0.3 μB on average, and gave an order to 10 of 11 that really have none. Its competing phases and elements may have used any of our builds. Put on one zero, their energies agreed within 0.13 meV per atom in nine of ten, but about one magnetic run in fifty ended in another state."}, "notes": ["The moments are spins alone, and a site's is that within a sphere whose radius is about 0.4 of its atom's shortest bond.", "A label such as Mn1 counts that element's sites, in the structure's order.", "The polarisation is averaged over about 0.1 eV."], "caution": "Some of these results are doubtful; see the notes after them.", "structure": {"cell": {"a": 16.201, "b": 7.474, "c": 5.282}, "sites": [["Ca", "4c", 0.0165, 0.25, 0.489], ["Ca", "4c", 0.1812, 0.25, 0.0139], ["Y", "4c", 0.3518, 0.25, 0.4929], ["Mn", "4a", 0, 0, 0], ["Mn", "8d", 0.1673, 0.0012, 0.5028], ["O", "4c", 0.1601, 0.25, 0.5817], ["O", "4c", 0.3248, 0.25, 0.915], ["O", "4c", 0.4937, 0.25, 0.5781], ["O", "8d", 0.0723, 0.5485, 0.7149], ["O", "8d", 0.0986, 0.0328, 0.2095], ["O", "8d", 0.2346, 0.5457, 0.8035]], "relaxed_in": "r²SCAN+U (U = 1.7 eV on Mn)", "starting_structure": "a calculated one from the Materials Project"}, "values": {"magnetic_order": "ferromagnetic", "kind_of_order_is_decided_in_this_method": false, "net_moment_μB_per_formula_unit": 10.0, "magnetisation_T": 0.73, "site_moments_μB": {"Mn1": 3.02, "Mn2": 2.93}, "spin_polarisation_at_fermi_level_percent": 100, "whole_band_gap_of_the_insulating_spin_eV": 3.37, "list_of_orders": [{"order": "parallel spins", "energy_meV_per_magnetic_atom": 0}, {"order": "spins opposed in half of the Mn2–Mn2 pairs at 3.72 Å, half of the Mn1–Mn1 pairs at 3.74 Å and 1/6 of the Mn2–Mn2 pairs at 3.76 Å", "energy_meV_per_magnetic_atom": 22}, {"order": "spins opposed in all of the Mn2–Mn2 pairs at 3.72 Å, all of the Mn1–Mn1 pairs at 3.74 Å and 1/3 of the Mn2–Mn2 pairs at 3.76 Å", "energy_meV_per_magnetic_atom": 26}, {"order": "spins opposed in all of the Mn2–Mn2 pairs at 3.72 Å, all of the Mn1–Mn1 pairs at 3.74 Å and all of the Mn2–Mn2 pairs at 3.76 Å", "energy_meV_per_magnetic_atom": 186}]}, "ground_state": {"method": "r²SCAN+U", "program": "dft", "energy_above_hull_meV_per_atom": 0}, "notes_on_the_results": {"notes": ["By their coarse meshes of k-points, the list's energies can be several meV off.", "The magnetic order is undecided, since the lowest states are too close to rank with confidence. One of them has opposed spins and no net moment, and the values are for another. The pairs that O bridges at over 140° are Mn–O–Mn at 3.72 to 3.80 Å (150 to 156°).", "This is the lowest state found from 13 collinear starts. The list's distances and energies, per Mn, are from rougher runs with fewer k-points, on the structure relaxed from parallel spins. With the two compared states relaxed and with the full k-points, the best other state (spins opposed in all of the Mn2–Mn2 pairs at 3.72 Å, all of Mn1–Mn1 at 3.74 Å and 1/3 of Mn2–Mn2 at 3.76 Å) lies 2.5 meV per Mn higher. The list leaves out further states, from +29 up.", "The best other state, which lay at +26 meV per Mn in the rougher runs, has relaxed into a structure that differs from the ground state's by a strain of up to 1.1% and shifts of up to 0.12 Å. A start with parallel spins that is relaxed from there reaches no clearly lower form.", "The electrons with a U may settle in several states, and this is the lowest that a search found in this cell.", "The ground state's Fermi level lies about 0.7 eV above a gap of about 0.7 eV, with 4 electrons between them for every 60 atoms. It is a half-metal, with its gap in the minority spin.", "The crystal comes out as a metal with its U, which suits insulators: a U favours moments, and an order of charges or orbitals that would open a gap can be missed."]}}